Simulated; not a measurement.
{"material": "NiSb₂ on InAlP₂(001)", "family": "metallic compounds on III–V and II–VI semiconductors", "design": {"semiconductor": "InAlP2", "face": "(001)", "contact": "NiSb2"}, "name": "NiSb₂ on InAlP₂(001)", "semiconductor": "InAlP2", "semiconductor_face": "(001)", "contact": "NiSb2", "contact_structure": "relaxed from COD 9012553", "contact_space_group": "Pnnm", "spin": "none, so any magnetic order is left out", "terminating_element": null, "segregated_element": null, "method": "Periodic cells of alternating semiconductor and contact, each with two interfaces and its own orientation of the contact, which takes the strain. The learned potential PET-MAD chose each cell's endings and arrangement. Our DFT code then relaxed all but the semiconductor's middle in r²SCAN (PAW, 480 eV). A barrier joins r²SCAN's Fermi level to the bulk's HSE06 band edges through the electrostatic potential in that middle, with spin–orbit coupling in the valence edge. It and the interface energy are means of the cell's two interfaces. The interface energy is against the bulk semiconductor and the strained contact, whose strain energy is the learned potential's, at the chemical potentials given, which are in the middle of any range that is left free, and against the pure element for any added atoms. That with no reservoir has each cell at the potentials that favour it least, of those that the two crystals allow with the difference between the two mixed elements held as given. A relaxation has settled once its forces are under 0.12 eV/Å and the next step promises under 0.03 eV, or once they are under 0.35 eV/Å and two steps have gained under 0.03 eV.", "check_against_measurements": {"summary": "This method failed its comparison with measurements on such contacts. Against 47 published barriers of cleanly laid contacts on III–V crystals, nearly all pure metals and two on an antimony-covered face, it was 0.30 eV off (root mean square), and 0.19 eV too low on average. The difference between two contacts on one crystal was 0.22 eV off, which is worse than the 0.17 eV of predicting none, though the difference between two semiconductors under one metal did beat that. These compounds, the ordered alloys and interface energies are unchecked. So these values are this method's, and aren't known to be a real contact's.", "properties": {}}, "notes": ["every interface is clean and at 0 K; the search lets the outer 3 to 4 Å of each crystal mix, which for a reactive metal can take up most or all of the contact, as that may be only 11 Å thick", "the search is short and can miss the lowest arrangement, and the barriers have no image lowering or band bending", "the k-mesh is shifted to leave out the zone's centre, so states at a band's very edge aren't sampled; a negative barrier means that the Fermi level lies in the band, and its size is rough", "VASP supplied the band edges' small steps from the k-mesh to the true extrema, and the spin–orbit shift", "the two mixed elements' chemical potentials differ as the energies of formation of InP and AlP do, or as nearly as the contact allows", "InAlP₂ is an ordered crystal, which stands for the alloy with equal parts"], "caution": "Some of these results are doubtful; see the notes after them.", "electron_barrier_eV": 1.29, "hole_barrier_eV": 0.95, "hse06_band_gap_eV": 2.23, "interface_energy_J_per_m2": 0.76, "interface_energy_with_no_reservoir_J_per_m2": 0.94, "values_are": "means over the cells", "cells_without_a_result": 0, "barrier_standard_error_eV": 0.1, "barrier_standard_error_is": "from the 0.14 eV by which such a contact's cells usually scatter", "chemical_potentials_against_the_elements_eV": {"In": -0.36, "Al": -1.1, "P": -0.36, "Ni": -0.29, "Sb": -0.15}, "cells": [{"contact_face": "(110)", "contact_strains_percent": [3.6, -1.8], "area_angstrom2": 64.4, "formula": "Al16In20Ni16P36Sb28", "electron_barrier_eV": 1.31, "hole_barrier_eV": 0.92, "interface_energy_J_per_m2": 0.62, "rough_electron_barriers_at_the_semiconductors_upper_and_lower_faces_from_the_field_in_its_middle_eV": [1.39, 1.22], "k_mesh": [4, 4, 1], "largest_force_eV_per_angstrom": 0.087, "relaxation_settled": true, "thickest_mixed_layer_angstrom": 0.0, "contact_atoms": 44, "contact_atoms_over_3.6_angstrom_from_the_semiconductors": 28, "structure_from_the_learned_potential": {"lattice_angstrom": [[8.024, 0.0, 0.0], [0.0, 8.024, 0.0], [-0.007, -3.923, 40.201]], "species": ["Sb", "Sb", "Sb", "Sb", "Sb", "Sb", "Ni", "Ni", "Ni", "Ni", "Sb", "Sb", "P", "P", "P", "P", "In", "In", "In", "In", "P", "P", "P", "P", "Al", "Al", "Al", "Al", "P", "P", "P", "P", "In", "In", "In", "In", "P", "P", "P", "P", "Al", "Al", "Al", "Al", "P", "P", "P", "P", "In", "In", "In", "In", "P", "P", "P", "P", "Al", "Al", "Al", "Al", "P", "P", "P", "P", "In", "In", "In", "In", "P", "P", "P", "P", "Al", "Al", "Al", "Al", "P", "P", "P", "P", "In", "In", "In", "In", "Sb", "Sb", "Ni", "Ni", "Ni", "Ni", "Sb", "Sb", "Sb", "Sb", "Sb", "Sb", "Sb", "Sb", "Ni", "Ni", "Ni", "Ni", "Sb", "Sb", "Sb", "Sb", "Sb", "Sb", "Sb", "Sb", "Ni", "Ni", "Ni", "Ni", "Sb", "Sb"], "cartesian_positions_angstrom": [[6.016, 4.709, -15.596], [2.004, 4.709, -15.596], [6.019, 7.482, -14.691], [2.007, 7.482, -14.691], [-0.001, 2.064, -13.75], [4.011, 2.064, -13.75], [2.006, 3.631, -13.354], [6.018, 3.631, -13.354], [0.005, 7.691, -12.933], [4.017, 7.691, -12.933], [0.0, 5.13, -12.707], [4.012, 5.13, -12.707], [2.013, 7.958, -11.637], [6.025, 7.958, -11.637], [2.004, 4.08, -11.201], [6.016, 4.08, -11.201], [6.02, 1.843, -9.924], [2.008, 1.843, -9.924], [2.009, 6.227, -9.778], [6.021, 6.227, -9.778], [4.014, 1.978, -8.336], [8.026, 1.978, -8.336], [0.003, 6.045, -8.241], [4.015, 6.045, -8.241], [4.015, 3.993, -7.019], [8.027, 3.993, -7.019], [4.016, 0.02, -6.965], [8.027, 0.02, -6.965], [6.022, 0.009, -5.681], [6.021, 4.003, -5.714], [2.01, 0.009, -5.681], [2.01, 4.003, -5.714], [6.018, 6.018, -4.14], [6.018, 2.006, -4.14], [2.006, 6.018, -4.14], [2.006, 2.006, -4.14], [0.0, 6.018, -2.588], [0.0, 2.006, -2.588], [4.012, 6.018, -2.588], [4.012, 2.006, -2.588], [0.0, 0.0, -1.294], [8.024, 4.012, -1.294], [4.012, 8.024, -1.294], [4.012, 4.012, -1.294], [6.018, 0.0, 0.0], [6.018, 4.012, 0.0], [2.006, 0.0, 0.0], [2.006, 4.012, 0.0], [6.018, 6.018, 1.552], [6.018, 2.006, 1.552], [2.006, 6.018, 1.552], [2.006, 2.006, 1.552], [0.0, 6.018, 3.104], [0.0, 2.006, 3.104], [4.012, 6.018, 3.104], [4.012, 2.006, 3.104], [0.0, 0.0, 4.398], [8.024, 4.012, 4.398], [4.012, 8.024, 4.398], [4.012, 4.012, 4.398], [6.018, -0.025, 5.683], [6.018, 4.024, 5.698], [2.006, -0.025, 5.683], [2.006, 4.024, 5.698], [6.014, 1.991, 7.215], [2.002, 1.991, 7.215], [2.003, 6.022, 7.287], [6.015, 6.022, 7.287], [8.02, 1.976, 8.753], [4.008, 1.976, 8.753], [8.021, 6.028, 8.858], [4.009, 6.028, 8.858], [8.024, 3.955, 10.073], [4.012, 3.955, 10.073], [8.022, 0.04, 10.142], [4.011, 0.04, 10.142], [2.006, 3.875, 11.34], [6.018, 3.875, 11.34], [2.004, 0.119, 11.461], [6.016, 0.119, 11.461], [5.997, 5.97, 12.724], [1.985, 5.97, 12.724], [1.997, 2.062, 13.263], [6.009, 2.062, 13.263], [8.014, 4.791, 14.663], [4.002, 4.791, 14.663], [4.004, 2.302, 15.061], [8.015, 2.302, 15.061], [6.008, 6.276, 15.276], [1.996, 6.276, 15.276], [8.015, 7.866, 15.529], [4.003, 7.866, 15.529], [1.997, 2.455, 16.69], [6.009, 2.455, 16.69], [6.009, 5.214, 17.525], [1.997, 5.214, 17.525], [4.002, 7.9, 18.439], [8.014, 7.9, 18.439], [4.003, 5.434, 19.134], [8.014, 5.434, 19.134], [1.996, 1.414, 19.04], [6.008, 1.414, 19.04], [4.003, 2.949, 19.62], [8.015, 2.949, 19.62], [1.996, 5.608, 20.762], [6.008, 5.608, 20.762], [1.998, 0.375, 21.355], [6.01, 0.375, 21.355], [4.004, 3.042, 22.519], [8.016, 3.042, 22.519], [4.004, 0.568, 23.003], [8.015, 0.568, 23.003], [1.998, 4.563, 23.097], [6.009, 4.563, 23.097], [4.004, 6.113, 23.603], [8.016, 6.113, 23.603]]}, "structure_relaxed_in_r2scan": {"lattice_angstrom": [[8.024, 0.0, 0.0], [0.0, 8.024, 0.0], [-0.008, -4.015, 40.226]], "species": ["Sb", "Sb", "Sb", "Sb", "Sb", "Sb", "Ni", "Ni", "Ni", "Ni", "Sb", "Sb", "P", "P", "P", "P", "In", "In", "In", "In", "P", "P", "P", "P", "Al", "Al", "Al", "Al", "P", "P", "P", "P", "In", "In", "In", "In", "P", "P", "P", "P", "Al", "Al", "Al", "Al", "P", "P", "P", "P", "In", "In", "In", "In", "P", "P", "P", "P", "Al", "Al", "Al", "Al", "P", "P", "P", "P", "In", "In", "In", "In", "P", "P", "P", "P", "Al", "Al", "Al", "Al", "P", "P", "P", "P", "In", "In", "In", "In", "Sb", "Sb", "Ni", "Ni", "Ni", "Ni", "Sb", "Sb", "Sb", "Sb", "Sb", "Sb", "Sb", "Sb", "Ni", "Ni", "Ni", "Ni", "Sb", "Sb", "Sb", "Sb", "Sb", "Sb", "Sb", "Sb", "Ni", "Ni", "Ni", "Ni", "Sb", "Sb"], "cartesian_positions_angstrom": [[6.018, 4.735, -15.584], [2.007, 4.735, -15.584], [6.02, 7.557, -14.738], [2.008, 7.557, -14.738], [0.002, 2.03, -13.786], [4.014, 2.03, -13.786], [2.009, 3.605, -13.364], [6.02, 3.605, -13.364], [0.002, 7.687, -12.926], [4.013, 7.687, -12.926], [0.001, 5.123, -12.728], [4.013, 5.123, -12.728], [2.007, 7.955, -11.62], [6.019, 7.955, -11.62], [2.004, 4.079, -11.198], [6.016, 4.079, -11.198], [6.017, 1.832, -9.915], [2.005, 1.832, -9.915], [2.007, 6.23, -9.775], [6.019, 6.23, -9.775], [4.012, 1.973, -8.337], [8.023, 1.973, -8.337], [0.001, 6.034, -8.25], [4.013, 6.034, -8.25], [4.013, 3.985, -7.016], [8.024, 3.985, -7.016], [4.013, 0.012, -6.968], [8.024, 0.012, -6.969], [6.018, 0.006, -5.68], [6.018, 4.004, -5.709], [2.007, 0.006, -5.68], [2.007, 4.004, -5.709], [6.018, 6.018, -4.14], [6.018, 2.006, -4.14], [2.006, 6.018, -4.14], [2.006, 2.006, -4.14], [0.0, 6.018, -2.588], [0.0, 2.006, -2.588], [4.012, 6.018, -2.588], [4.012, 2.006, -2.588], [0.0, 0.0, -1.294], [8.024, 4.012, -1.294], [4.012, 8.024, -1.294], [4.012, 4.012, -1.294], [6.018, 0.0, 0.0], [6.018, 4.012, 0.0], [2.006, 0.0, 0.0], [2.006, 4.012, 0.0], [6.018, 6.018, 1.552], [6.018, 2.006, 1.552], [2.006, 6.018, 1.552], [2.006, 2.006, 1.552], [0.0, 6.018, 3.104], [0.0, 2.006, 3.104], [4.012, 6.018, 3.104], [4.012, 2.006, 3.104], [0.0, 0.0, 4.398], [8.024, 4.012, 4.398], [4.012, 8.024, 4.398], [4.012, 4.012, 4.398], [6.017, -0.018, 5.692], [6.017, 4.025, 5.704], [2.006, -0.018, 5.692], [2.006, 4.025, 5.704], [6.015, 1.996, 7.219], [2.003, 1.996, 7.219], [2.004, 6.023, 7.284], [6.016, 6.023, 7.284], [8.021, 1.988, 8.757], [4.009, 1.988, 8.757], [8.021, 6.03, 8.85], [4.009, 6.03, 8.85], [8.021, 3.966, 10.078], [4.009, 3.966, 10.078], [8.021, 0.044, 10.136], [4.009, 0.044, 10.136], [2.003, 3.875, 11.363], [6.015, 3.875, 11.363], [2.003, 0.136, 11.462], [6.015, 0.136, 11.462], [6.011, 5.989, 12.722], [1.999, 5.989, 12.722], [2.0, 2.06, 13.268], [6.012, 2.06, 13.268], [8.017, 4.824, 14.706], [4.005, 4.824, 14.706], [4.005, 2.333, 15.113], [8.017, 2.333, 15.113], [6.011, 6.328, 15.278], [1.999, 6.328, 15.278], [8.017, 7.913, 15.516], [4.005, 7.913, 15.516], [1.999, 2.447, 16.757], [6.011, 2.447, 16.757], [6.01, 5.227, 17.507], [1.999, 5.227, 17.507], [4.005, 7.866, 18.441], [8.017, 7.866, 18.441], [4.004, 5.418, 19.12], [8.016, 5.418, 19.12], [1.999, 1.399, 19.076], [6.01, 1.399, 19.076], [4.005, 2.94, 19.625], [8.016, 2.94, 19.625], [1.999, 5.597, 20.74], [6.01, 5.597, 20.74], [1.999, 0.36, 21.378], [6.011, 0.361, 21.378], [4.004, 3.01, 22.528], [8.016, 3.01, 22.528], [4.005, 0.542, 23.028], [8.016, 0.542, 23.028], [1.999, 4.532, 23.071], [6.01, 4.532, 23.071], [4.005, 6.081, 23.586], [8.016, 6.081, 23.586]]}}, {"contact_face": "(100)", "contact_strains_percent": [3.6, -4.6], "area_angstrom2": 96.6, "formula": "Al24In25Ni28P55Sb48", "electron_barrier_eV": 1.26, "hole_barrier_eV": 0.97, "interface_energy_J_per_m2": 0.9, "k_mesh": [4, 2, 1], "largest_force_eV_per_angstrom": 0.078, "relaxation_settled": true, "thickest_mixed_layer_angstrom": 0.0, "contact_atoms": 76, "contact_atoms_over_3.6_angstrom_from_the_semiconductors": 55, "structure_from_the_learned_potential": {"lattice_angstrom": [[8.024, 0.0, 0.0], [0.0, 12.035, 0.0], [-1.999, 3.925, 41.308]], "species": ["Ni", "Ni", "Ni", "Ni", "Sb", "Sb", "Sb", "Sb", "Sb", "Sb", "Sb", "Sb", "Ni", "Ni", "Ni", "Ni", "P", "P", "P", "P", "P", "P", "In", "In", "In", "In", "In", "In", "P", "P", "P", "P", "P", "P", "Al", "Al", "Al", "Al", "Al", "Al", "P", "P", "P", "P", "P", "P", "In", "In", "In", "In", "In", "In", "P", "P", "P", "P", "P", "P", "Al", "Al", "Al", "Al", "Al", "Al", "P", "P", "P", "P", "P", "P", "In", "In", "In", "In", "In", "In", "P", "P", "P", "P", "P", "P", "Al", "Al", "Al", "Al", "Al", "Al", "P", "P", "P", "P", "P", "P", "In", "In", "In", "In", "In", "In", "P", "P", "P", "P", "P", "P", "Al", "Al", "Al", "Al", "Al", "Al", "P", "P", "P", "P", "P", "P", "P", "In", "Ni", "Ni", "Ni", "Ni", "Sb", "Sb", "Sb", "Sb", "Sb", "Sb", "Sb", "Sb", "Ni", "Ni", "Ni", "Ni", "Sb", "Sb", "Sb", "Sb", "Sb", "Sb", "Sb", "Sb", "Ni", "Ni", "Ni", "Ni", "Sb", "Sb", "Sb", "Sb", "Sb", "Sb", "Sb", "Sb", "Ni", "Ni", "Ni", "Ni", "Sb", "Sb", "Sb", "Sb", "Sb", "Sb", "Sb", "Sb", "Ni", "Ni", "Ni", "Ni", "Sb", "Sb", "Sb", "Sb", "Sb", "Sb", "Sb", "Sb"], "cartesian_positions_angstrom": [[1.988, 8.752, -15.234], [5.993, 8.746, -15.228], [6.02, 2.674, -15.31], [1.99, 2.675, -15.308], [2.143, 10.946, -14.035], [5.882, 10.942, -14.033], [6.124, 4.772, -13.971], [1.911, 4.776, -13.969], [8.02, 1.947, -13.772], [4.009, 2.199, -13.721], [8.037, 8.794, -13.073], [4.038, 7.327, -12.898], [8.026, 11.582, -12.7], [4.012, 11.884, -12.627], [4.018, 4.567, -12.53], [0.004, 4.189, -12.427], [1.994, 12.001, -11.486], [6.034, 11.996, -11.486], [2.011, 8.02, -11.404], [6.045, 8.005, -11.391], [2.033, 4.09, -11.351], [6.002, 4.085, -11.349], [2.007, 1.988, -9.923], [6.016, 1.984, -9.923], [5.963, 10.058, -9.867], [2.063, 10.063, -9.865], [1.959, 6.054, -9.79], [6.065, 6.042, -9.778], [0.002, 10.018, -8.333], [0.001, 2.006, -8.329], [4.012, 1.992, -8.324], [4.01, 6.044, -8.27], [4.014, 10.034, -8.248], [0.004, 6.037, -8.196], [8.027, 12.034, -7.032], [4.014, 4.005, -7.022], [4.015, 0.019, -6.989], [0.004, 3.987, -6.988], [8.027, 8.062, -6.972], [4.015, 8.028, -6.971], [6.031, 0.002, -5.7], [6.013, 4.005, -5.698], [6.022, 8.03, -5.679], [2.0, 0.001, -5.7], [2.016, 4.004, -5.697], [2.009, 8.03, -5.678], [6.018, 10.03, -4.14], [6.018, 2.006, -4.14], [6.018, 6.018, -4.14], [2.006, 10.03, -4.14], [2.006, 2.006, -4.14], [2.006, 6.018, -4.14], [0.0, 10.03, -2.588], [0.0, 2.006, -2.588], [0.0, 6.018, -2.588], [4.012, 10.03, -2.588], [4.012, 2.006, -2.588], [4.012, 6.018, -2.588], [0.0, 0.0, -1.294], [0.0, 4.012, -1.294], [0.0, 8.024, -1.294], [4.012, 12.035, -1.294], [4.012, 4.012, -1.294], [4.012, 8.024, -1.294], [6.018, 0.0, 0.0], [6.018, 4.012, 0.0], [6.018, 8.024, 0.0], [2.006, 0.0, 0.0], [2.006, 4.012, 0.0], [2.006, 8.024, 0.0], [6.018, 10.03, 1.552], [6.018, 2.006, 1.552], [6.018, 6.018, 1.552], [2.006, 10.03, 1.552], [2.006, 2.006, 1.552], [2.006, 6.018, 1.552], [0.0, 10.03, 3.104], [0.0, 2.006, 3.104], [0.0, 6.018, 3.104], [4.012, 10.03, 3.104], [4.012, 2.006, 3.104], [4.012, 6.018, 3.104], [0.0, 0.0, 4.398], [0.0, 4.012, 4.398], [0.0, 8.024, 4.398], [4.012, 12.035, 4.398], [4.012, 4.012, 4.398], [4.012, 8.024, 4.398], [6.01, -0.009, 5.658], [6.016, 3.951, 5.711], [6.016, 8.054, 5.69], [2.016, 0.024, 5.69], [2.007, 3.935, 5.717], [2.007, 8.067, 5.684], [1.988, 6.014, 7.148], [6.017, 6.012, 7.182], [2.038, 10.08, 7.261], [6.008, 10.072, 7.258], [5.989, 1.918, 7.29], [2.014, 1.943, 7.369], [3.985, 6.036, 8.686], [0.007, 6.019, 8.702], [0.008, 10.17, 8.77], [4.029, 10.106, 8.853], [7.968, 1.829, 8.877], [4.052, 1.896, 8.95], [0.04, 8.118, 9.893], [7.991, 3.94, 9.924], [3.964, 4.06, 9.989], [3.994, 8.019, 9.998], [8.019, 11.945, 10.416], [4.015, 11.954, 10.429], [1.959, 3.715, 11.15], [6.07, 8.125, 11.183], [1.992, 8.261, 11.233], [5.998, 4.19, 11.251], [6.019, 11.589, 11.796], [2.003, 11.674, 11.809], [6.63, 6.131, 12.065], [1.339, 5.963, 12.106], [6.028, 9.575, 12.9], [2.008, 9.709, 12.938], [1.914, 3.659, 13.306], [6.056, 3.632, 13.335], [6.022, 1.234, 13.887], [1.993, 1.274, 13.913], [6.024, 7.405, 14.26], [4.041, 10.353, 14.287], [8.004, 10.347, 14.293], [1.988, 7.58, 14.372], [3.979, 4.378, 14.465], [8.004, 4.346, 14.67], [4.014, 0.524, 15.453], [8.017, 0.503, 15.472], [4.013, 6.602, 15.66], [7.993, 6.62, 15.76], [8.018, 2.629, 16.882], [8.021, 8.876, 16.801], [4.01, 2.715, 16.777], [4.017, 8.859, 16.785], [6.001, 11.805, 16.945], [5.985, 5.769, 17.111], [2.017, 11.801, 16.929], [2.01, 5.765, 17.074], [6.002, 3.542, 18.251], [6.01, 9.64, 18.247], [2.011, 3.542, 18.246], [2.01, 9.632, 18.229], [6.004, 1.328, 19.402], [6.006, 7.43, 19.444], [2.01, 1.324, 19.392], [2.008, 7.417, 19.425], [8.028, 10.407, 19.676], [8.021, 4.38, 19.658], [4.004, 10.406, 19.682], [4.005, 4.371, 19.668], [8.022, 0.566, 20.851], [8.022, 6.599, 20.852], [4.005, 0.561, 20.862], [4.005, 6.596, 20.859], [8.02, 2.76, 22.037], [8.025, 8.81, 22.071], [4.006, 2.756, 22.045], [4.004, 8.808, 22.076], [6.016, 11.822, 22.311], [6.015, 5.759, 22.257], [1.999, 11.82, 22.318], [2.001, 5.76, 22.264], [6.014, 3.553, 23.472], [6.016, 9.628, 23.504], [2.001, 3.55, 23.468], [2.002, 9.627, 23.522], [6.004, 1.359, 24.726], [6.019, 7.386, 24.61], [1.996, 1.356, 24.742], [2.005, 7.384, 24.624], [8.008, 10.49, 24.943], [8.019, 4.4, 24.873], [4.022, 10.487, 24.942], [4.012, 4.399, 24.874]]}, "structure_relaxed_in_r2scan": {"lattice_angstrom": [[8.024, 0.0, 0.0], [0.0, 12.035, 0.0], [-2.0, 3.907, 41.294]], "species": ["Ni", "Ni", "Ni", "Ni", "Sb", "Sb", "Sb", "Sb", "Sb", "Sb", "Sb", "Sb", "Ni", "Ni", "Ni", "Ni", "P", "P", "P", "P", "P", "P", "In", "In", "In", "In", "In", "In", "P", "P", "P", "P", "P", "P", "Al", "Al", "Al", "Al", "Al", "Al", "P", "P", "P", "P", "P", "P", "In", "In", "In", "In", "In", "In", "P", "P", "P", "P", "P", "P", "Al", "Al", "Al", "Al", "Al", "Al", "P", "P", "P", "P", "P", "P", "In", "In", "In", "In", "In", "In", "P", "P", "P", "P", "P", "P", "Al", "Al", "Al", "Al", "Al", "Al", "P", "P", "P", "P", "P", "P", "In", "In", "In", "In", "In", "In", "P", "P", "P", "P", "P", "P", "Al", "Al", "Al", "Al", "Al", "Al", "P", "P", "P", "P", "P", "P", "P", "In", "Ni", "Ni", "Ni", "Ni", "Sb", "Sb", "Sb", "Sb", "Sb", "Sb", "Sb", "Sb", "Ni", "Ni", "Ni", "Ni", "Sb", "Sb", "Sb", "Sb", "Sb", "Sb", "Sb", "Sb", "Ni", "Ni", "Ni", "Ni", "Sb", "Sb", "Sb", "Sb", "Sb", "Sb", "Sb", "Sb", "Ni", "Ni", "Ni", "Ni", "Sb", "Sb", "Sb", "Sb", "Sb", "Sb", "Sb", "Sb", "Ni", "Ni", "Ni", "Ni", "Sb", "Sb", "Sb", "Sb", "Sb", "Sb", "Sb", "Sb"], "cartesian_positions_angstrom": [[1.983, 8.748, -15.343], [6.03, 8.753, -15.365], [6.028, 2.726, -15.295], [1.993, 2.724, -15.293], [2.118, 10.89, -14.069], [5.905, 10.883, -14.071], [6.146, 4.82, -13.868], [1.878, 4.817, -13.869], [8.021, 1.988, -13.787], [4.012, 2.178, -13.757], [8.035, 8.744, -13.071], [4.012, 7.312, -12.89], [8.023, 11.621, -12.71], [4.012, 11.861, -12.646], [4.012, 4.417, -12.426], [0.001, 4.068, -12.249], [1.998, 12.042, -11.528], [6.025, 12.041, -11.529], [2.002, 8.006, -11.403], [6.028, 8.001, -11.409], [2.048, 4.04, -11.313], [5.976, 4.039, -11.314], [2.0, 1.939, -9.88], [6.025, 1.938, -9.88], [5.964, 10.078, -9.911], [2.064, 10.083, -9.906], [1.96, 6.043, -9.79], [6.063, 6.042, -9.791], [0.001, 10.028, -8.375], [0.0, 1.998, -8.309], [4.013, 2.001, -8.317], [4.012, 6.044, -8.286], [4.015, 10.05, -8.288], [-0.0, 6.027, -8.214], [8.025, 12.018, -7.026], [4.012, 4.015, -7.013], [4.013, 0.015, -6.99], [0.0, 3.99, -6.978], [8.024, 8.066, -6.992], [4.013, 8.039, -6.988], [6.027, -0.001, -5.699], [6.01, 4.008, -5.695], [6.02, 8.034, -5.691], [1.999, -0.002, -5.7], [2.014, 4.008, -5.695], [2.006, 8.034, -5.691], [6.018, 10.03, -4.14], [6.018, 2.006, -4.14], [6.018, 6.018, -4.14], [2.006, 10.03, -4.14], [2.006, 2.006, -4.14], [2.006, 6.018, -4.14], [0.0, 10.03, -2.588], [0.0, 2.006, -2.588], [0.0, 6.018, -2.588], [4.012, 10.03, -2.588], [4.012, 2.006, -2.588], [4.012, 6.018, -2.588], [0.0, 0.0, -1.294], [0.0, 4.012, -1.294], [0.0, 8.024, -1.294], [4.012, 12.035, -1.294], [4.012, 4.012, -1.294], [4.012, 8.024, -1.294], [6.018, 0.0, 0.0], [6.018, 4.012, 0.0], [6.018, 8.024, 0.0], [2.006, 0.0, 0.0], [2.006, 4.012, 0.0], [2.006, 8.024, 0.0], [6.018, 10.03, 1.552], [6.018, 2.006, 1.552], [6.018, 6.018, 1.552], [2.006, 10.03, 1.552], [2.006, 2.006, 1.552], [2.006, 6.018, 1.552], [0.0, 10.03, 3.104], [0.0, 2.006, 3.104], [0.0, 6.018, 3.104], [4.012, 10.03, 3.104], [4.012, 2.006, 3.104], [4.012, 6.018, 3.104], [0.0, 0.0, 4.398], [0.0, 4.012, 4.398], [0.0, 8.024, 4.398], [4.012, 12.035, 4.398], [4.012, 4.012, 4.398], [4.012, 8.024, 4.398], [6.01, -0.017, 5.67], [6.015, 3.958, 5.721], [6.015, 8.052, 5.704], [2.014, -0.003, 5.695], [2.007, 3.944, 5.72], [2.006, 8.069, 5.693], [1.991, 6.021, 7.155], [6.013, 6.014, 7.199], [2.029, 10.065, 7.29], [5.998, 10.066, 7.272], [5.998, 1.92, 7.285], [2.024, 1.931, 7.333], [3.979, 6.023, 8.711], [0.012, 6.013, 8.716], [-0.008, 10.137, 8.806], [4.025, 10.075, 8.88], [7.996, 1.801, 8.848], [4.041, 1.866, 8.919], [-0.0, 8.091, 9.949], [8.03, 3.907, 9.886], [3.958, 4.011, 9.961], [3.985, 7.998, 10.043], [8.021, 11.94, 10.423], [4.024, 11.942, 10.431], [1.97, 3.687, 11.174], [6.037, 8.04, 11.294], [1.971, 8.249, 11.293], [6.024, 4.093, 11.148], [6.025, 11.649, 11.812], [2.01, 11.709, 11.819], [6.648, 5.963, 12.136], [1.32, 5.94, 12.111], [6.036, 9.618, 12.915], [2.008, 9.746, 12.973], [1.942, 3.705, 13.329], [6.082, 3.85, 13.286], [6.028, 1.371, 13.877], [2.002, 1.305, 13.928], [6.049, 7.419, 14.297], [4.058, 10.404, 14.342], [7.995, 10.39, 14.361], [2.01, 7.569, 14.371], [3.988, 4.441, 14.534], [8.034, 4.397, 14.728], [4.041, 0.575, 15.46], [8.01, 0.556, 15.477], [4.028, 6.641, 15.699], [8.018, 6.651, 15.792], [8.021, 2.657, 16.894], [8.019, 8.875, 16.837], [4.029, 2.739, 16.79], [4.039, 8.865, 16.816], [6.012, 11.82, 16.942], [5.999, 5.805, 17.126], [2.028, 11.815, 16.928], [2.032, 5.772, 17.08], [6.011, 3.578, 18.258], [6.02, 9.667, 18.262], [2.024, 3.566, 18.249], [2.02, 9.648, 18.234], [6.009, 1.371, 19.391], [6.014, 7.46, 19.453], [2.023, 1.362, 19.37], [2.021, 7.438, 19.414], [8.043, 10.444, 19.642], [8.034, 4.399, 19.642], [4.006, 10.447, 19.649], [4.012, 4.383, 19.663], [8.033, 0.585, 20.821], [8.034, 6.597, 20.831], [4.01, 0.579, 20.843], [4.011, 6.591, 20.842], [8.032, 2.764, 22.014], [8.035, 8.796, 21.995], [4.012, 2.754, 22.035], [4.008, 8.798, 21.997], [6.028, 11.808, 22.248], [6.024, 5.772, 22.253], [2.002, 11.81, 22.274], [2.008, 5.768, 22.264], [6.025, 3.573, 23.448], [6.024, 9.614, 23.412], [2.006, 3.569, 23.457], [2.006, 9.607, 23.429], [6.025, 1.364, 24.625], [6.024, 7.418, 24.611], [2.001, 1.354, 24.659], [2.009, 7.418, 24.637], [8.02, 10.477, 24.818], [8.018, 4.413, 24.878], [4.021, 10.478, 24.809], [4.025, 4.413, 24.879]]}}], "notes_on_the_results": {"notes": ["in cell 2 the two interfaces together are rich in the semiconductor's anions, as the search could choose among a face's endings and add atoms; a real contact with fewer to draw on could have another barrier", "the search could add or remove atoms at the chemical potentials given, as if from a reservoir, and the interface energy includes what that gained; had the two crystals been their only source, with pure elements left over or the alloy's proportions shifted, the same cells would give 0.94 J/m², or less if those elements reacted in turn", "along (001) this ordered alloy is a stack of pure planes, and the search tried only three of each face's four endings, so which parent compound's layer meets the contact, and a surplus of up to a plane, may come from that limit or from only a slight preference"]}, "run_times": ["structure search with the learned potential PET-MAD, 3 runs (116 to 180 atoms): 431 to 1,182 s each on 16 vCPUs (AMD EPYC).", "r²SCAN relaxation in our DFT code, 2 runs (116 to 180 atoms): 82 to 261 s each on 16 vCPUs (AMD EPYC).", "r²SCAN single point in our DFT code (116 atoms): 406 s on 16 vCPUs (AMD EPYC).", "r²SCAN single point in our DFT code (180 atoms): 223 s on 16 vCPUs (AMD EPYC)."]}